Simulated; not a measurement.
{"formula": "Mg2ICl3", "space_group": "P-3m1", "property": "relaxed structure and formation energy", "method": {"name": "r²SCAN+rVV10", "program": "dft", "known_error": "On layered crystals in our tests, it missed measured formation enthalpies by 0.08 eV per atom and volumes by 1.9% on average. Its competing phases and elements may have used any of our builds. Put on one zero, their energies agreed within 0.13 meV per atom in nine of ten, but about one magnetic run in fifty ended in another state."}, "notes": ["A learned potential took the relaxation's first steps, and DFT finished it. No distortion of lower symmetry was looked for, except any that an order of spins or orbitals brings, so the crystal may be unstable against one.", "The values with spin–orbit coupling rest on a further run, with no atom moved. All the others leave it out.", "The hull is built from a list of measured and predicted phases of these elements, in the same method. Most of those were relaxed by a learned potential and then loosely by DFT, which in a few left the potential's cell as it was.", "A label such as Mg1 counts that element's sites, in the structure's order.", "The formation energy is relative to hcp Mg, solid I₂ and Cl₂ molecules.", "Our list of phases has no other structure of this formula, so none was compared.", "The gap of a halide in r²SCAN+rVV10 is typically 25 to 35% too narrow, by our tests.", "With spin–orbit coupling a gap in r²SCAN+rVV10 is usually too narrow, so it needn't be nearer the real one than the gap without."], "structure": {"cell": {"a": 7.484, "c": 6.416}, "sites": [["Mg", "1a", 0, 0, 0], ["Mg", "3e", 0.5, 0, 0], ["I", "2d", "1/3", "2/3", 0.292], ["Cl", "6i", 0.1678, 0.8322, 0.7966]], "relaxed_in": "r²SCAN+rVV10", "before_relaxation": {"source": "a calculated one from the Alexandria database", "space_group": "P-3m1", "cell": {"a": 7.572, "c": 7.153}, "sites": [["Mg", "1a", 0, 0, 0], ["Mg", "3e", 0.5, 0, 0], ["I", "2d", "1/3", "2/3", 0.2649], ["Cl", "6i", 0.1683, 0.8317, 0.8171]]}}, "values": {"formation_energy_eV_per_atom": -1.953, "energy_above_hull_meV_per_atom": 25, "cohesive_energy_eV_per_atom": 3.46, "band_gap_eV": 5.31, "gap_is_direct": false, "least_direct_gap_eV": 5.34, "density_g_per_cm3": 3.01, "volume_Å3_per_atom": 25.94, "magnetic_order": "none", "formation_energy_with_spin_orbit_eV_per_atom": -1.947, "band_gap_with_spin_orbit_eV": 5.04, "least_direct_gap_with_spin_orbit_eV": 5.1, "dimensions_of_bonding": 2, "is_polar": false, "nearest_neighbours_Å": {"Mg–Cl": 2.52, "Mg–I": 2.86}, "neighbours": {"Mg1": "6 Cl at 2.54 Å [MgCl₆ octahedron, angles 84 to 96°]", "Mg2": "4 Cl at 2.52 Å and 2 I at 2.86 Å [MgCl₄I₂ octahedron, angles 85 to 95°]", "I": "3 Mg at 2.86 Å", "Cl": "3 Mg (2 at 2.52 and 1 at 2.54 Å)"}, "shortest_distances_of_other_pairs_Å": {"Mg–Mg": 3.74}, "lowest_mixture_of_other_formulas": [{"formula": "MgCl2", "space_group": "R-3m", "share_of_atoms": 0.75, "formation_energy_eV_per_atom": -2.229, "structure_is_from": "the Materials Project"}, {"formula": "MgI2", "space_group": "P-3m1", "share_of_atoms": 0.25, "formation_energy_eV_per_atom": -1.223, "structure_is_from": "the Materials Project"}], "energy_above_that_mixture_meV_per_atom": 25}, "notes_on_the_results": {"notes": ["Through its 6 Cl, Mg1 shares edges with 6 Mg. Through its 2 I and 4 Cl, Mg2 shares edges with 6 Mg.", "The strongest bonds, judged by their lengths, form layers, and the shortest contact between those is I–Cl at 3.88 Å.", "No moments survive from a start with parallel spins.", "The band gap is indirect, from A to Γ. The least direct gap lies at Γ."]}, "run_times": {"relaxation_and_ground_state": ["The learned potential PET-MAD, first guess at the structure, which DFT may not use (12 atoms): 12 s on 4 vCPUs (Intel Xeon).", "r²SCAN+rVV10 single point, 2 runs (12 atoms): 8 s (3×3×3 k-mesh) and 14 s (36 k-points, spin-polarised) on 4 vCPUs (Intel Xeon).", "r²SCAN+rVV10 relaxation, 2 runs (12 atoms, 36 k-points): 9 s (2 steps) and 25 s (7 steps) on 4 vCPUs (Intel Xeon).", "r²SCAN+rVV10 relaxation (12 atoms, 150 k-points, 2 steps): 8 s on 16 vCPUs (Intel Xeon).", "r²SCAN+rVV10 single point with band energies (12 atoms, 36 k-points, bands at 39 k-points): 9 s on 16 vCPUs (Intel Xeon).", "r²SCAN+rVV10 single point with band energies (12 atoms, 36 k-points, bands at 13 k-points): 11 s on 4 vCPUs (Intel Xeon).", "r²SCAN+rVV10+SOC single point with band energies, 2 runs (12 atoms, 3×3×3 k-mesh): 9 s (with a search for the band edges over many further k-points) and 16 s (bands at 10 k-points) on 16 vCPUs (Intel Xeon).", "Together these used 16 vCPU-minutes."]}}